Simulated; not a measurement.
{"material": "amorphous Al₇₆Si₂₄ oxynitride with 20% N", "family": "silicate glasses and oxynitrides", "design": {"base": "Al", "second": "Si", "second_percent": 24, "third": null, "third_percent": 0, "fourth": null, "fourth_percent": 0, "nitrogen": 20}, "nominal_atomic_percent": {"Al": 30.74, "N": 11.91, "O": 47.65, "Si": 9.71}, "method": "One cell of this glass, which learned potentials quenched from the melt and DFT then relaxed. One cell's values scatter about the glass's. Springs kept the hot anions from pairing. So fast a quench leaves more disorder than a real glass has, and the composition may really crystallise or unmix. VASP then calculated the cells in r²SCAN+rVV10 at one k-point, without spin. A cell counts as relaxed if no force is over 0.15 eV/Å. A learned potential proposes how the ions follow a strain or a field, and directions in which it slides are pinned. That can leave one cell's modulus a fifth too high. The moduli are Voigt's averages, an upper bound. Neighbours are counted within 1.32 times the cation's usual distance to its three nearest anions, and their means are over the cations. The mean bond length averages each kind of bond's median. The formation energy is from the elements' crystals and molecules, whose runs had their own cutoff and k-meshes, with no correction. The electrons' responses are plain r²SCAN's. The spectrum is of independent electrons on a finer mesh, with the empty bands raised by HSE06's shift. Tauc's line is fitted where α is 30,000 to 200,000 per cm, and no gap is given where it ends well below the cells' lowest transitions. The index is at 633 nm, from ε∞ in a finite field, with that spectrum's dispersion.", "check_against_measurements": {"summary": "Against measurements on dense films and bulk glasses of oxides and oxynitrides, this method's mean error, and its root-mean-square error in a change, were: density 1% low and 5% (45 cases); Young's modulus 18% low and 21% (29 cases); index 1% high and 3% (34 cases); dielectric constant κ 3% low and 37% (76 cases); Tauc gap 13% low and 23% (31 cases, and 1 with no value). Over amorphous materials of all sorts, they were 1% high and 2% for 50 bond lengths, and 1% high and 13% for 53 coordination numbers. No formation energy or thermal conductivity was compared.", "properties": {"density": {"bar": "met", "least_change_taken_as_resolved": "12%"}, "Young's modulus": {"bar": "missed, with an error in a change of 21% (23% among films), against a bar of 11% and 64% for predicting no change", "least_change_taken_as_resolved": "26%"}, "refractive index": {"bar": "missed, with an error in a change of 4.1% among films, against a bar of 3.5% and 19% for predicting no change", "least_change_taken_as_resolved": "7%"}, "dielectric constant κ": {"bar": "missed, with an error in a change of 37% (45% among films), against a bar of 15% and 90% for predicting no change", "least_change_taken_as_resolved": "57%"}, "Tauc gap": {"bar": "missed, with an error in a change of 23%, against a bar of 9% and 39% for predicting no change", "least_change_taken_as_resolved": "26%"}, "mean bond length": {"bar": "missed, with an error in a change of 2.7% among films, against a bar of 2% and 22% for predicting no change", "least_change_taken_as_resolved": "4%"}, "mean coordination number": {"bar": "missed, with an error in a change of 13% (15% among films), against a bar of 10% and 69% for predicting no change", "least_change_taken_as_resolved": "17%"}}}, "atoms_in_the_cell": {"Al": 32, "N": 12, "O": 50, "Si": 10}, "density_g_per_cm3": 3.06, "youngs_modulus_gpa": 164.601, "mean_coordination": 4.405, "mean_bond_length_angstrom": 1.799, "formation_energy_ev_per_atom": -2.731, "static_dielectric_constant": 8.279, "refractive_index": 1.735, "tauc_gap_ev": 5.201, "bulk_modulus_gpa": 126.19, "shear_modulus_gpa": 64.167, "electronic_dielectric_constant": 2.954, "hse06_gap_between_levels_at_gamma_ev": 3.587, "failures": [], "structure_from_the_learned_potential": {"cubic_cell_side_angstrom": 10.472, "positions_angstrom": {"Al": [[5.961, 1.706, 5.715], [3.528, 7.032, 9.101], [4.695, 9.302, 0.485], [1.443, 4.638, 6.283], [10.384, 8.938, 0.7], [9.444, 5.722, 7.631], [4.736, 2.477, 8.357], [5.706, 8.172, 7.937], [7.991, 5.297, 3.325], [8.829, 8.935, 7.981], [9.719, 6.781, 5.188], [6.306, 7.222, 4.772], [6.249, 7.34, 2.052], [5.751, 4.365, 4.107], [8.957, 6.124, 0.52], [6.369, 4.901, 7.056], [7.714, 9.009, 0.032], [1.143, 6.298, 2.297], [3.944, 2.509, 2.476], [0.391, 4.341, 3.814], [3.732, 6.411, 5.942], [6.488, 10.435, 2.996], [9.766, 0.448, 2.397], [3.285, 2.989, 5.472], [8.011, 2.643, 2.121], [1.377, 1.629, 4.271], [0.91, 6.601, 9.788], [2.537, 0.227, 6.867], [10.103, 9.952, 5.405], [7.484, 3.208, 9.344], [3.636, 4.562, 10.414], [8.624, 3.801, 5.69]], "N": [[0.03, 0.534, 4.053], [7.155, 7.187, 0.393], [9.853, 7.496, 7.04], [1.514, 3.422, 4.81], [9.238, 10.312, 6.954], [0.291, 7.11, 0.915], [8.904, 9.279, 1.728], [4.293, 7.925, 4.667], [6.352, 10.054, 0.831], [6.906, 8.506, 3.377], [5.543, 0.257, 4.603], [0.748, 10.409, 1.236]], "O": [[8.107, 4.684, 7.221], [9.266, 2.322, 6.163], [6.514, 6.457, 8.167], [7.511, 4.868, 9.994], [6.975, 3.907, 2.791], [2.058, 1.336, 8.193], [9.866, 5.864, 9.303], [7.895, 1.057, 2.876], [1.113, 3.903, 7.844], [1.322, 9.352, 6.438], [10.163, 5.126, 6.074], [6.94, 1.27, 7.045], [8.668, 2.122, 8.709], [3.334, 3.351, 9.115], [7.993, 6.246, 4.912], [4.387, 3.242, 4.055], [9.136, 4.02, 3.94], [4.875, 5.778, 10.012], [0.99, 3.021, 10.265], [4.616, 8.058, 1.828], [2.476, 1.497, 2.718], [6.186, 8.434, 6.197], [3.839, 3.8, 1.397], [7.163, 8.955, 8.679], [5.502, 5.671, 5.638], [4.089, 9.81, 6.833], [5.214, 1.423, 9.629], [1.045, 4.391, 2.11], [1.836, 6.677, 6.215], [2.598, 1.239, 5.458], [3.405, 10.381, 0.751], [2.623, 9.337, 3.002], [9.286, 4.444, 1.055], [6.056, 6.026, 3.266], [8.613, 6.664, 2.419], [5.317, 1.516, 2.019], [4.51, 2.302, 6.634], [2.473, 5.837, 9.98], [6.73, 3.471, 5.414], [9.805, 2.247, 1.813], [0.312, 6.128, 3.858], [7.217, 2.344, 0.48], [2.739, 6.648, 2.82], [1.7, 7.75, 8.635], [4.171, 7.063, 7.498], [4.595, 8.396, 9.475], [3.247, 4.673, 6.199], [6.003, 3.693, 8.347], [9.401, 8.905, 9.675], [9.515, 8.417, 4.391]], "Si": [[3.516, 8.007, 3.133], [8.558, 1.358, 7.249], [1.093, 7.86, 7.086], [8.553, 8.293, 3.009], [6.467, 6.071, 9.769], [5.985, 1.223, 0.544], [2.252, 0.028, 1.866], [0.115, 3.474, 1.071], [1.759, 2.8, 8.813], [4.957, 9.405, 5.49]]}}, "structure_relaxed_by_dft": {"cubic_cell_side_angstrom": 10.466, "positions_angstrom": {"Al": [[5.958, 1.712, 5.708], [3.523, 7.025, 9.093], [4.693, 9.303, 0.484], [1.443, 4.648, 6.265], [10.379, 8.938, 0.693], [9.449, 5.698, 7.629], [4.741, 2.478, 8.35], [5.693, 8.178, 7.932], [7.979, 5.294, 3.32], [8.822, 8.923, 7.98], [9.717, 6.769, 5.183], [6.308, 7.215, 4.775], [6.242, 7.334, 2.055], [5.741, 4.359, 4.105], [8.94, 6.117, 0.53], [6.359, 4.92, 7.068], [7.708, 9.004, 0.029], [1.143, 6.294, 2.298], [3.948, 2.503, 2.478], [0.384, 4.328, 3.807], [3.731, 6.409, 5.937], [6.484, 10.434, 2.994], [9.758, 0.444, 2.398], [3.279, 2.985, 5.468], [8.021, 2.652, 2.126], [1.384, 1.624, 4.262], [0.907, 6.586, 9.789], [2.54, 0.225, 6.865], [10.102, 9.947, 5.409], [7.478, 3.208, 9.35], [3.639, 4.556, 10.406], [8.605, 3.801, 5.68]], "N": [[0.048, 0.513, 4.048], [7.149, 7.184, 0.4], [9.845, 7.48, 7.041], [1.515, 3.418, 4.804], [9.232, 10.303, 6.954], [0.288, 7.11, 0.919], [8.898, 9.27, 1.727], [4.289, 7.924, 4.67], [6.353, 10.05, 0.838], [6.903, 8.498, 3.381], [5.545, 0.261, 4.6], [0.742, 10.412, 1.225]], "O": [[8.095, 4.688, 7.207], [9.258, 2.328, 6.165], [6.514, 6.466, 8.165], [7.504, 4.868, 9.994], [6.96, 3.907, 2.783], [2.037, 1.333, 8.179], [9.853, 5.857, 9.305], [7.904, 1.054, 2.865], [1.121, 3.925, 7.838], [1.32, 9.347, 6.442], [10.153, 5.116, 6.057], [6.929, 1.268, 7.044], [8.661, 2.123, 8.71], [3.334, 3.343, 9.109], [7.986, 6.242, 4.905], [4.384, 3.233, 4.053], [9.121, 4.017, 3.929], [4.869, 5.775, 10.0], [0.986, 3.019, 10.252], [4.617, 8.063, 1.831], [2.474, 1.502, 2.707], [6.187, 8.428, 6.191], [3.849, 3.797, 1.398], [7.154, 8.952, 8.674], [5.506, 5.669, 5.64], [4.094, 9.808, 6.838], [5.229, 1.431, 9.624], [1.041, 4.393, 2.101], [1.828, 6.669, 6.211], [2.597, 1.234, 5.457], [3.407, 10.383, 0.746], [2.627, 9.342, 2.996], [9.271, 4.432, 1.055], [6.045, 6.023, 3.268], [8.602, 6.656, 2.412], [5.32, 1.508, 2.029], [4.508, 2.309, 6.631], [2.47, 5.825, 9.975], [6.73, 3.459, 5.395], [9.813, 2.242, 1.819], [0.309, 6.118, 3.851], [7.223, 2.35, 0.49], [2.738, 6.645, 2.817], [1.699, 7.731, 8.631], [4.17, 7.065, 7.49], [4.592, 8.389, 9.474], [3.245, 4.675, 6.182], [6.0, 3.702, 8.346], [9.393, 8.888, 9.669], [9.507, 8.406, 4.398]], "Si": [[3.517, 8.008, 3.135], [8.552, 1.354, 7.247], [1.083, 7.852, 7.086], [8.549, 8.287, 3.012], [6.462, 6.074, 9.767], [5.993, 1.223, 0.55], [2.245, 0.035, 1.856], [0.113, 3.467, 1.065], [1.757, 2.804, 8.802], [4.958, 9.407, 5.486]]}}, "run_times": ["melt and quench on the learned potential PET-MAD-S 1.6 (with VASP's single points, to correct its pressure), 6 runs (99 to 104 atoms): 5,700 to 6,397 s each on 4 vCPUs (AMD EPYC).", "r²SCAN+rVV10 relaxation in VASP, 6 runs (99 to 104 atoms): 204 to 661 s each on 16 vCPUs (AMD EPYC).", "r²SCAN response to a field in VASP, 4 runs (99 to 104 atoms): 556 to 803 s each on 16 vCPUs (AMD EPYC).", "r²SCAN+rVV10 force constants in VASP, 4 runs (99 to 104 atoms): 377 to 669 s each on 16 vCPUs (AMD EPYC).", "r²SCAN+rVV10 elastic constants in VASP, 6 runs (99 to 104 atoms): 585 to 986 s each on 16 vCPUs (AMD EPYC).", "HSE06 levels in VASP, 4 runs (99 to 104 atoms): 108 to 123 s each on 16 vCPUs (AMD EPYC).", "r²SCAN optical spectrum in VASP, 4 runs (99 to 104 atoms): 339 to 386 s each on 16 vCPUs (AMD EPYC, Intel Xeon)."]}